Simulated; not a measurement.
{"formula": "La2AlRhO6", "space_group": "Fm-3m", "property": "orbital make-up of the electronic states", "method": {"name": "r²SCAN, with Löwdin's projections of the states", "program": "our DFT code", "known_error": "In our tests on 61 crystals, our DFT code and VASP agreed within 0.05 eV on a centre and 1 point on a share nine times in ten, but another choice of orbitals often changes a share by 10 to 60% of itself, and typically moves a centre by 0.1 eV, or by 0.3 for an early metal's d and 0.7 for a metal's p."}, "notes": ["Our DFT code projects the states on free atoms' orbitals, made orthogonal by Löwdin's method, and our own script averages over energy, so counts and shares are approximate.", "A shell's centre is the mean energy of the middle 80% of its filled states, over all its element's atoms, and its marks are the means around their 10% and 90% points. Its count includes its share of the bonds, so a formally empty shell has one too.", "What a shell has below the lowest energy that is counted, as in the 2s bands of N, O and F, is left out, so its count can be short.", "Energies are from the valence-band top, and states are counted down to −12 eV. A shell may have gaps between its marks, so its centre is a mean and needn't be a level. Weight in a distant band can pull a mark far out, and the centre too.", "The shares of the highest filled and the lowest empty state are means over any states that are degenerate with them. Those within 0.3 eV can differ, since a flatter band nearby can outweigh that state.", "The rest of the states lies in shells that aren't named, such as most elements' outer s, or in no orbital, as between the atoms. Most metals' empty p shells aren't projected on, so their neighbours' counts and shares take in part of that weight.", "The d shell of La is wide enough to take in part of the neighbours' states, so its weight in the filled states can be too high.", "The f shell of La is empty in the free atom, so its count is mixed in from other states, and its weight in the filled states depends much on the projection.", "r²SCAN puts the empty f levels of La too low, so their share of the lowest empty states can be too high.", "The remaining notes are on the crystal's structure and ground state.", "In our tests on compounds of Rh, Ir, Pd, Pt or Au with oxygen or a halogen, the gap in r²SCAN was typically 30 to 50% narrower than HSE06's, which may itself be too wide."], "values": {"filled_shells": {"La 5d": {"electrons_per_atom": 1.1, "centre_eV": -4.27, "lower_mark_eV": -6.2, "upper_mark_eV": -1.5}, "La 4f": {"electrons_per_atom": 0.2, "centre_eV": -3.03, "lower_mark_eV": -5.6, "upper_mark_eV": -0.5}, "Al 3p": {"electrons_per_atom": 0.6, "centre_eV": -5.87, "lower_mark_eV": -6.8, "upper_mark_eV": -3.2}, "Rh 4d": {"electrons_per_atom": 7.2, "centre_eV": -2.86, "lower_mark_eV": -6.5, "upper_mark_eV": -0.3}, "O 2p": {"electrons_per_atom": 5.0, "centre_eV": -4.03, "lower_mark_eV": -6.6, "upper_mark_eV": -1.8}}, "shares_within_0.3_eV_of_the_valence_band_top_percent": {"Rh 4d": 57, "O 2p": 38, "La 5d": 2, "La 4f": 2, "the rest": 1}, "shares_within_0.3_eV_of_the_conduction_band_bottom_percent": {"Rh 4d": 61, "O 2p": 17, "La 4f": 3, "La 5d": 1, "the rest": 18}, "shares_of_the_highest_filled_state_percent": {"Rh 4d": 56, "O 2p": 39, "La 4f": 2, "La 5d": 2, "the rest": 1}, "shares_of_the_lowest_empty_state_percent": {"Rh 4d": 64, "O 2p": 14, "La 4f": 2, "the rest": 21}}, "structure": {"cell": {"a": 7.728}, "sites": [["La", "8c", 0.25, 0.25, 0.25], ["Al", "4a", 0, 0, 0], ["Rh", "4b", 0.5, 0.5, 0.5], ["O", "24e", 0.2415, 0, 0]], "relaxed_in": "r²SCAN", "starting_structure": "a calculated one from the Alexandria database"}, "ground_state": {"method": "r²SCAN", "program": "our DFT code", "energy_above_hull_meV_per_atom": 66, "magnetic_order": "none"}, "run_times": {"this_property": ["Our DFT code, r²SCAN single point with density of states (10 atoms, 6×6×6 k-mesh, 13×13×13 k-mesh for the density of states): 17 s on 4 vCPUs (AMD EPYC)."]}}